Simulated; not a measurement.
{"material": "amorphous Ta₀.₇Y₀.₃O₂.₂ on SiGe", "family": "amorphous insulators on silicon, germanium and other cubic channels", "design": {"channel": "SiGe", "host": "Ta", "guest": "Y", "share": 0.3, "nitrogen": 0}, "what": "one periodic stack of amorphous Ta₀.₇Y₀.₃O₂.₂ and SiGe(001), with two interfaces", "formula": "Ta25Y11Ge44O95Si44", "method": "A stack is periodic, with two abrupt interfaces on SiGe(001), and has no native oxide, interlayer, hydrogen or fixed charge. The insulator has just enough extra anions to take the electrons of the faces' cut bonds. The channel is an unstrained, ordered cell of eight atoms, and not a random alloy. The insulator was melted and quenched between the faces by the learned potential PET-MAD, with every mass set to 25 u, under restraints that keep the channel whole, its back bonds free of anions, the anions apart and the film unpolarised. Then r²SCAN relaxed it for up to about eight steps at one k-point, with the channel's inner planes held, and lined up the two sides by the potentials at their atoms. The insulator's edges are medians over 6 cells of the glass alone, which PET-MAD quenched and r²SCAN relaxed. They are from PBE0 with 1/ε∞ of exact exchange, in one snapshot of PET-MAD's zero-point and 300 K vibrations. The channel's edges are HSE06's at r²SCAN's lattice, with the valence edge raised as spin–orbit coupling raises r²SCAN's. The code is our DFT code, but for the channel's lattice and spin–orbit shift and the glass's ε∞, which are VASP's.", "check_against_measurements": {"summary": "This method failed its check, against internal photoemission from one group on 12 channels and photoemission from seven groups on silicon. Between channels, a change in the insulator's conduction edge over the channel's valence edge was 0.68 eV off (root mean square), where 0.5 was allowed and predicting no change gives 0.70. A change of insulator was 0.69 eV off for electrons, against 0.64, and 0.87 for holes, against 0.92. Without silica, both were about twice as far off as predicting no change. Against internal photoemission, the conduction edges of insulators other than silica lay 0.5 eV too low on silicon, on average, and 0.5 eV too high on germanium. Barriers for holes were 0.7 eV too high on average, and Al₂O₃'s and HfO₂'s on silicon 0.9 to 2.3 eV too high. Nine of the alloy channels weren't compared, SiGe among them. The channel's gap, which the barrier for electrons subtracts, is unchecked, as are the density, the permittivity and the bonds.", "properties": {}}, "caveats": ["The potential feels no long-range field, and it sets where the ions near the interface end up, and so the interface's dipole. Melting eight pairs again in r²SCAN moved their mean barriers by up to 0.7 eV, and the standard errors leave that out.", "A stack has a gap if r²SCAN gives it over 0.3 eV at its one k-point. The others are averaged in, and the mean is unsound if they are the majority.", "By our own rule, a cell is partly crystallised if its cations' strongest Bragg peak is over half a perfect crystal's. Glassy ones have 0.15 to 0.4 of it, and some lie between.", "The hybrid's gaps of these glasses can miss those of real films by about 2 eV either way. Silica's is 9.9 eV against a measured 8.9 (Afanas'ev and Stesmans, 2000)."], "this_stack": {"electron_barrier_ev": 1.551, "hole_barrier_ev": 3.423, "r2scan_gap_at_one_k_point_ev": 0.581}, "mean_of_all_stacks": {"electron_barrier_ev": 1.37, "hole_barrier_ev": 3.604, "percent_with_a_gap": 100.0}, "partly_crystallised": false, "strongest_bragg_peak_of_the_cations": 0.207, "mean_atom_of_the_channel_faces": {"bonds_to_insulator_anions": 2.062, "bonds_to_insulator_cations": 0.0, "bonds_along_the_face": 0.0, "share_with_under_four_bonds": 0.062}, "largest_force_left_ev_angstrom": 0.096, "quench_ps": 13.8, "structure_from_learned_potential": {"lattice_angstrom": [[11.106, 0.0, 0.0], [0.0, 11.106, 0.0], [0.0, 0.0, 30.558]], "sites_fractional": [["Si", 0.0232, 0.0229, 0.478], ["Ge", 0.2637, 0.2974, 0.4515], ["Si", 0.0296, 0.5306, 0.4619], ["Ge", 0.2328, 0.7533, 0.4627], ["Si", 0.5248, 0.0305, 0.4518], ["Ge", 0.7378, 0.2354, 0.4502], ["Si", 0.4957, 0.4793, 0.4635], ["Ge", 0.6954, 0.7408, 0.4501], ["Si", 0.119, 0.3996, 0.4067], ["Ge", 0.3759, 0.1356, 0.4104], ["Si", 0.1116, 0.8857, 0.4136], ["Ge", 0.3887, 0.6338, 0.4174], ["Si", 0.6173, 0.3786, 0.4089], ["Ge", 0.8969, 0.1167, 0.4123], ["Si", 0.6186, 0.8905, 0.4028], ["Ge", 0.8769, 0.6366, 0.4166], ["Si", 0.0067, 0.2546, 0.365], ["Ge", 0.2453, 0.0014, 0.3667], ["Si", 0.0036, 0.753, 0.366], ["Ge", 0.2577, 0.5149, 0.3648], ["Si", 0.502, 0.2523, 0.363], ["Ge", 0.7576, 0.0087, 0.3627], ["Si", 0.5011, 0.7519, 0.3638], ["Ge", 0.7518, 0.5061, 0.3669], ["Si", 0.1223, 0.125, 0.318], ["Ge", 0.3778, 0.375, 0.318], ["Si", 0.1223, 0.625, 0.318], ["Ge", 0.3778, 0.875, 0.318], ["Si", 0.6223, 0.125, 0.318], ["Ge", 0.8778, 0.375, 0.318], ["Si", 0.6223, 0.625, 0.318], ["Ge", 0.8778, 0.875, 0.318], ["Si", 0.0027, 0.0, 0.2726], ["Ge", 0.2472, 0.25, 0.2726], ["Si", 0.0027, 0.5, 0.2726], ["Ge", 0.2472, 0.75, 0.2726], ["Si", 0.5027, 0.0, 0.2726], ["Ge", 0.7472, 0.25, 0.2726], ["Si", 0.5027, 0.5, 0.2726], ["Ge", 0.7472, 0.75, 0.2726], ["Si", 0.1223, 0.375, 0.2271], ["Ge", 0.3778, 0.125, 0.2271], ["Si", 0.1223, 0.875, 0.2271], ["Ge", 0.3778, 0.625, 0.2271], ["Si", 0.6223, 0.375, 0.2271], ["Ge", 0.8778, 0.125, 0.2271], ["Si", 0.6223, 0.875, 0.2271], ["Ge", 0.8778, 0.625, 0.2271], ["Si", 0.0027, 0.25, 0.1817], ["Ge", 0.2472, 0.0, 0.1817], ["Si", 0.0027, 0.75, 0.1817], ["Ge", 0.2472, 0.5, 0.1817], ["Si", 0.5027, 0.25, 0.1817], ["Ge", 0.7472, 0.0, 0.1817], ["Si", 0.5027, 0.75, 0.1817], ["Ge", 0.7472, 0.5, 0.1817], ["Si", 0.1223, 0.125, 0.1363], ["Ge", 0.3778, 0.375, 0.1363], ["Si", 0.1223, 0.625, 0.1363], ["Ge", 0.3778, 0.875, 0.1363], ["Si", 0.6223, 0.125, 0.1363], ["Ge", 0.8778, 0.375, 0.1363], ["Si", 0.6223, 0.625, 0.1363], ["Ge", 0.8778, 0.875, 0.1363], ["Si", 0.0086, 0.998, 0.0904], ["Ge", 0.2439, 0.2511, 0.0886], ["Si", 0.9958, 0.5056, 0.09], ["Ge", 0.2494, 0.746, 0.0919], ["Si", 0.507, 0.0006, 0.0884], ["Ge", 0.7497, 0.2424, 0.0887], ["Si", 0.5001, 0.5005, 0.089], ["Ge", 0.7446, 0.7476, 0.0894], ["Si", 0.1082, 0.3792, 0.0447], ["Ge", 0.3749, 0.1231, 0.0439], ["Si", 0.1075, 0.8502, 0.0488], ["Ge", 0.3768, 0.6283, 0.0415], ["Si", 0.6155, 0.3668, 0.0457], ["Ge", 0.89, 0.1219, 0.041], ["Si", 0.6252, 0.8673, 0.0409], ["Ge", 0.8676, 0.6227, 0.0413], ["Si", 0.9692, 0.2853, 0.9959], ["Ge", 0.2544, 0.9625, 0.0092], ["Si", 0.9608, 0.7059, 0.9775], ["Ge", 0.205, 0.5314, 0.9996], ["Si", 0.4928, 0.2547, 0.9983], ["Ge", 0.807, 0.9426, 0.0001], ["Si", 0.4751, 0.772, 0.9936], ["Ge", 0.7421, 0.4825, 0.9969], ["O", 0.4008, 0.0909, 0.7444], ["O", 0.7964, 0.0073, 0.5739], ["O", 0.9586, 0.9334, 0.7262], ["O", 0.2961, 0.2486, 0.6101], ["O", 0.4489, 0.7459, 0.5983], ["O", 0.2069, 0.1019, 0.6783], ["Ta", 0.9675, 0.0327, 0.7751], ["O", 0.0059, 0.9365, 0.8219], ["O", 0.2924, 0.5051, 0.7825], ["O", 0.746, 0.9572, 0.9447], ["Ta", 0.9671, 0.6398, 0.7754], ["O", 0.4325, 0.0714, 0.8319], ["O", 0.9799, 0.1518, 0.501], ["O", 0.7089, 0.8528, 0.4965], ["O", 0.5128, 0.9826, 0.9098], ["O", 0.7818, 0.537, 0.7773], ["O", 0.167, 0.0228, 0.4891], ["O", 0.3692, 0.8683, 0.9848], ["O", 0.1148, 0.7042, 0.7798], ["Ta", 0.751, 0.3848, 0.7204], ["O", 0.5198, 0.8444, 0.6798], ["O", 0.5847, 0.8993, 0.7954], ["O", 0.2625, 0.4908, 0.5708], ["O", 0.8592, 0.2874, 0.5775], ["Y", 0.0665, 0.5585, 0.8974], ["O", 0.9934, 0.0419, 0.9034], ["O", 0.9129, 0.3865, 0.8822], ["Ta", 0.6505, 0.0781, 0.9218], ["O", 0.2919, 0.2107, 0.9191], ["Ta", 0.0555, 0.4688, 0.6794], ["O", 0.5216, 0.6476, 0.7478], ["Ta", 0.4057, 0.4756, 0.8264], ["O", 0.4467, 0.3209, 0.678], ["O", 0.0284, 0.2429, 0.9496], ["Y", 0.9294, 0.8394, 0.881], ["O", 0.6936, 0.3199, 0.8465], ["O", 0.2707, 0.8327, 0.644], ["O", 0.7015, 0.7946, 0.7305], ["O", 0.9234, 0.6905, 0.7192], ["O", 0.9135, 0.6696, 0.9283], ["Ta", 0.4676, 0.2335, 0.6284], ["O", 0.8711, 0.7384, 0.8145], ["O", 0.9309, 0.852, 0.9769], ["O", 0.1833, 0.9671, 0.7639], ["O", 0.1991, 0.0398, 0.5824], ["O", 0.4116, 0.3083, 0.8527], ["Y", 0.6652, 0.3803, 0.555], ["O", 0.7598, 0.5261, 0.5863], ["Ta", 0.5875, 0.6163, 0.9012], ["Ta", 0.2286, 0.1066, 0.7383], ["Ta", 0.1655, 0.0904, 0.9067], ["O", 0.7393, 0.6879, 0.6593], ["O", 0.7198, 0.2401, 0.6949], ["Ta", 0.4174, 0.8919, 0.631], ["O", 0.2149, 0.465, 0.9443], ["O", 0.9228, 0.7271, 0.5584], ["Y", 0.1283, 0.372, 0.8008], ["O", 0.5773, 0.1702, 0.9667], ["Ta", 0.3345, 0.3693, 0.9134], ["O", 0.5708, 0.5136, 0.5063], ["Ta", 0.2978, 0.0071, 0.5318], ["Ta", 0.5875, 0.6762, 0.6927], ["Y", 0.7893, 0.1336, 0.6304], ["Ta", 0.8471, 0.834, 0.6908], ["O", 0.5177, 0.7132, 0.9474], ["O", 0.9472, 0.9191, 0.5013], ["O", 0.4489, 0.6083, 0.6654], ["Ta", 0.8084, 0.4461, 0.8317], ["O", 0.6765, 0.534, 0.9461], ["Y", 0.5296, 0.8002, 0.5358], ["O", 0.7015, 0.7735, 0.5752], ["Ta", 0.4371, 0.2049, 0.7963], ["Y", 0.4016, 0.4806, 0.7183], ["Y", 0.6098, 0.9877, 0.7294], ["O", 0.228, 0.9855, 0.8698], ["Ta", 0.8228, 0.8667, 0.5446], ["O", 0.1863, 0.0223, 0.9624], ["O", 0.597, 0.1684, 0.7744], ["O", 0.1314, 0.6277, 0.4762], ["O", 0.622, 0.7766, 0.8718], ["O", 0.4876, 0.3814, 0.7812], ["O", 0.3477, 0.1626, 0.526], ["O", 0.7848, 0.3056, 0.4998], ["O", 0.1046, 0.228, 0.8661], ["O", 0.984, 0.5079, 0.8239], ["O", 0.9913, 0.5702, 0.6326], ["O", 0.9801, 0.4533, 0.5038], ["Ta", 0.9648, 0.2971, 0.5319], ["O", 0.9003, 0.1577, 0.8325], ["O", 0.8786, 0.4294, 0.6877], ["O", 0.2403, 0.4552, 0.862], ["O", 0.1015, 0.2773, 0.5732], ["O", 0.63, 0.2401, 0.6093], ["O", 0.0656, 0.1722, 0.7603], ["O", 0.8637, 0.3808, 0.9824], ["O", 0.4614, 0.3416, 0.5709], ["O", 0.6297, 0.493, 0.7018], ["O", 0.4549, 0.4994, 0.8986], ["O", 0.9133, 0.8148, 0.6367], ["O", 0.0496, 0.4772, 0.7433], ["O", 0.7853, 0.1891, 0.9169], ["Ta", 0.2905, 0.3352, 0.5534], ["O", 0.811, 0.3173, 0.778], ["Ta", 0.9408, 0.2166, 0.8927], ["O", 0.096, 0.6389, 0.974], ["O", 0.6703, 0.0676, 0.8573], ["O", 0.7956, 0.0531, 0.7701], ["O", 0.6244, 0.1275, 0.469], ["O", 0.7291, 0.5651, 0.8631], ["Ta", 0.7349, 0.1767, 0.8133], ["Ta", 0.1312, 0.1619, 0.6236], ["Ta", 0.5069, 0.9128, 0.8507], ["O", 0.1821, 0.3114, 0.5013], ["O", 0.2756, 0.2517, 0.7751], ["O", 0.4328, 0.9548, 0.5711], ["O", 0.2186, 0.5303, 0.678], ["O", 0.5197, 0.5984, 0.8339], ["O", 0.3828, 0.8108, 0.8425], ["O", 0.0905, 0.7381, 0.8739], ["Ta", 0.8489, 0.6522, 0.6079], ["O", 0.9825, 0.1048, 0.6323], ["O", 0.3822, 0.3906, 0.4786], ["O", 0.0943, 0.3164, 0.6611], ["O", 0.7509, 0.9771, 0.6779], ["Y", 0.1953, 0.837, 0.8228], ["O", 0.289, 0.8128, 0.5134], ["Y", 0.2897, 0.6352, 0.6216], ["Y", 0.6671, 0.7081, 0.7984], ["O", 0.4566, 0.9567, 0.4899], ["O", 0.4244, 0.3537, 0.9679], ["O", 0.4608, 0.0684, 0.6465]]}, "structure_after_r2scan": {"lattice_angstrom": [[11.106, 0.0, 0.0], [0.0, 11.106, 0.0], [0.0, 0.0, 30.558]], "sites_fractional": [["Si", 0.0248, 0.0211, 0.4792], ["Ge", 0.2603, 0.2927, 0.4508], ["Si", 0.0261, 0.5287, 0.461], ["Ge", 0.2298, 0.7473, 0.4631], ["Si", 0.5265, 0.0241, 0.4521], ["Ge", 0.7383, 0.2274, 0.4517], ["Si", 0.4961, 0.4672, 0.4644], ["Ge", 0.6882, 0.7324, 0.4542], ["Si", 0.1174, 0.3967, 0.407], ["Ge", 0.3765, 0.1328, 0.4121], ["Si", 0.1197, 0.8764, 0.4096], ["Ge", 0.3883, 0.6279, 0.4168], ["Si", 0.6203, 0.3733, 0.4083], ["Ge", 0.898, 0.1112, 0.4117], ["Si", 0.622, 0.884, 0.4047], ["Ge", 0.872, 0.6384, 0.4191], ["Si", 0.0061, 0.2523, 0.365], ["Ge", 0.2479, 0.0028, 0.3659], ["Si", 0.9985, 0.7482, 0.3661], ["Ge", 0.2555, 0.5118, 0.3646], ["Si", 0.5004, 0.2498, 0.3633], ["Ge", 0.7551, 0.0037, 0.3632], ["Si", 0.501, 0.7521, 0.3641], ["Ge", 0.7521, 0.5058, 0.3672], ["Si", 0.1223, 0.125, 0.318], ["Ge", 0.3778, 0.375, 0.318], ["Si", 0.1223, 0.625, 0.318], ["Ge", 0.3778, 0.875, 0.318], ["Si", 0.6223, 0.125, 0.318], ["Ge", 0.8778, 0.375, 0.318], ["Si", 0.6223, 0.625, 0.318], ["Ge", 0.8778, 0.875, 0.318], ["Si", 0.0027, 0.0, 0.2726], ["Ge", 0.2472, 0.25, 0.2726], ["Si", 0.0027, 0.5, 0.2726], ["Ge", 0.2472, 0.75, 0.2726], ["Si", 0.5027, 0.0, 0.2726], ["Ge", 0.7472, 0.25, 0.2726], ["Si", 0.5027, 0.5, 0.2726], ["Ge", 0.7472, 0.75, 0.2726], ["Si", 0.1223, 0.375, 0.2271], ["Ge", 0.3778, 0.125, 0.2271], ["Si", 0.1223, 0.875, 0.2271], ["Ge", 0.3778, 0.625, 0.2271], ["Si", 0.6223, 0.375, 0.2271], ["Ge", 0.8778, 0.125, 0.2271], ["Si", 0.6223, 0.875, 0.2271], ["Ge", 0.8778, 0.625, 0.2271], ["Si", 0.0027, 0.25, 0.1817], ["Ge", 0.2472, 0.0, 0.1817], ["Si", 0.0027, 0.75, 0.1817], ["Ge", 0.2472, 0.5, 0.1817], ["Si", 0.5027, 0.25, 0.1817], ["Ge", 0.7472, 0.0, 0.1817], ["Si", 0.5027, 0.75, 0.1817], ["Ge", 0.7472, 0.5, 0.1817], ["Si", 0.1223, 0.125, 0.1363], ["Ge", 0.3778, 0.375, 0.1363], ["Si", 0.1223, 0.625, 0.1363], ["Ge", 0.3778, 0.875, 0.1363], ["Si", 0.6223, 0.125, 0.1363], ["Ge", 0.8778, 0.375, 0.1363], ["Si", 0.6223, 0.625, 0.1363], ["Ge", 0.8778, 0.875, 0.1363], ["Si", 0.011, 0.9955, 0.0902], ["Ge", 0.2462, 0.249, 0.0893], ["Si", 0.997, 0.5036, 0.0904], ["Ge", 0.2495, 0.7462, 0.0918], ["Si", 0.5068, 0.0, 0.0886], ["Ge", 0.7505, 0.242, 0.0892], ["Si", 0.5007, 0.499, 0.0894], ["Ge", 0.746, 0.7458, 0.0901], ["Si", 0.1098, 0.3746, 0.0455], ["Ge", 0.3735, 0.1201, 0.0431], ["Si", 0.1061, 0.8452, 0.0472], ["Ge", 0.3764, 0.6237, 0.0416], ["Si", 0.6155, 0.3648, 0.046], ["Ge", 0.8886, 0.1196, 0.0416], ["Si", 0.6233, 0.8626, 0.0416], ["Ge", 0.87, 0.6214, 0.042], ["Si", 0.9694, 0.2819, 0.9977], ["Ge", 0.2554, 0.9574, 0.0097], ["Si", 0.9688, 0.7107, 0.9817], ["Ge", 0.2062, 0.5252, 0.0008], ["Si", 0.4918, 0.254, 0.9997], ["Ge", 0.8016, 0.9431, 0.0026], ["Si", 0.4743, 0.7658, 0.9942], ["Ge", 0.7454, 0.48, 0.999], ["O", 0.4044, 0.0809, 0.7453], ["O", 0.8054, 0.0004, 0.5748], ["O", 0.963, 0.9247, 0.7267], ["O", 0.3027, 0.2372, 0.6096], ["O", 0.458, 0.7368, 0.5984], ["O", 0.2132, 0.0946, 0.6777], ["Ta", 0.9749, 0.0248, 0.7753], ["O", 0.0093, 0.93, 0.823], ["O", 0.2987, 0.4962, 0.7824], ["O", 0.7391, 0.9578, 0.9477], ["Ta", 0.9723, 0.6315, 0.7764], ["O", 0.4412, 0.0644, 0.8323], ["O", 0.9812, 0.1457, 0.5035], ["O", 0.7117, 0.8587, 0.4983], ["O", 0.515, 0.9787, 0.9099], ["O", 0.7911, 0.5307, 0.7777], ["O", 0.1699, 0.0205, 0.4869], ["O", 0.3708, 0.8639, 0.9851], ["O", 0.1204, 0.6946, 0.7826], ["Ta", 0.7583, 0.3734, 0.7207], ["O", 0.5259, 0.8334, 0.6806], ["O", 0.591, 0.89, 0.796], ["O", 0.273, 0.4809, 0.5711], ["O", 0.8678, 0.2833, 0.5782], ["Y", 0.0685, 0.5576, 0.8996], ["O", 0.9997, 0.0393, 0.9035], ["O", 0.9129, 0.3819, 0.8836], ["Ta", 0.6493, 0.0779, 0.9228], ["O", 0.2987, 0.2051, 0.9211], ["Ta", 0.0622, 0.4622, 0.6795], ["O", 0.5288, 0.6373, 0.7487], ["Ta", 0.4112, 0.4676, 0.8267], ["O", 0.454, 0.3116, 0.6773], ["O", 0.0292, 0.2386, 0.9514], ["Y", 0.9345, 0.8361, 0.8828], ["O", 0.6979, 0.3106, 0.8463], ["O", 0.2782, 0.8209, 0.6448], ["O", 0.7085, 0.7841, 0.7311], ["O", 0.9329, 0.6839, 0.7199], ["O", 0.9229, 0.6722, 0.9314], ["Ta", 0.4738, 0.2229, 0.6278], ["O", 0.8771, 0.7302, 0.8156], ["O", 0.9229, 0.854, 0.9782], ["O", 0.1836, 0.9609, 0.7644], ["O", 0.1988, 0.0323, 0.5814], ["O", 0.4108, 0.2999, 0.8522], ["Y", 0.6702, 0.371, 0.5556], ["O", 0.7655, 0.5173, 0.5869], ["Ta", 0.5913, 0.609, 0.9023], ["Ta", 0.2322, 0.0994, 0.7379], ["Ta", 0.1725, 0.0867, 0.9066], ["O", 0.7472, 0.6795, 0.6597], ["O", 0.7273, 0.2289, 0.6952], ["Ta", 0.4236, 0.8813, 0.6315], ["O", 0.2157, 0.461, 0.9445], ["O", 0.9267, 0.7173, 0.5572], ["Y", 0.1352, 0.3676, 0.8011], ["O", 0.5761, 0.1725, 0.9667], ["Ta", 0.3366, 0.3652, 0.9143], ["O", 0.5721, 0.4956, 0.5072], ["Ta", 0.2988, 0.999, 0.5311], ["Ta", 0.5959, 0.6666, 0.6937], ["Y", 0.7949, 0.1244, 0.6315], ["Ta", 0.8537, 0.8243, 0.6908], ["O", 0.5147, 0.7042, 0.9478], ["O", 0.9556, 0.91, 0.5008], ["O", 0.4579, 0.598, 0.6657], ["Ta", 0.8134, 0.437, 0.8321], ["O", 0.684, 0.5332, 0.9471], ["Y", 0.5379, 0.7973, 0.536], ["O", 0.7101, 0.7662, 0.576], ["Ta", 0.442, 0.1962, 0.7959], ["Y", 0.4095, 0.4705, 0.7182], ["Y", 0.6153, 0.9771, 0.7298], ["O", 0.2333, 0.9869, 0.8675], ["Ta", 0.829, 0.862, 0.5442], ["O", 0.19, 0.0127, 0.961], ["O", 0.6028, 0.1598, 0.7751], ["O", 0.1291, 0.6245, 0.4763], ["O", 0.6274, 0.7705, 0.8731], ["O", 0.4943, 0.3729, 0.7819], ["O", 0.3503, 0.1542, 0.5258], ["O", 0.7885, 0.2974, 0.5004], ["O", 0.1102, 0.2293, 0.868], ["O", 0.9897, 0.5004, 0.8251], ["O", 0.9964, 0.562, 0.6329], ["O", 0.9811, 0.4499, 0.5036], ["Ta", 0.9709, 0.2943, 0.5322], ["O", 0.9066, 0.1526, 0.8335], ["O", 0.8862, 0.4184, 0.6886], ["O", 0.2488, 0.4546, 0.8628], ["O", 0.1082, 0.2725, 0.574], ["O", 0.637, 0.2294, 0.6092], ["O", 0.0705, 0.1654, 0.76], ["O", 0.866, 0.378, 0.9835], ["O", 0.4674, 0.3276, 0.5709], ["O", 0.6378, 0.4838, 0.7029], ["O", 0.4673, 0.4827, 0.8996], ["O", 0.9198, 0.8067, 0.6367], ["O", 0.0562, 0.4711, 0.7438], ["O", 0.7894, 0.1824, 0.9168], ["Ta", 0.2951, 0.3248, 0.5528], ["O", 0.816, 0.3103, 0.7787], ["Ta", 0.9454, 0.2127, 0.8942], ["O", 0.1014, 0.6347, 0.9755], ["O", 0.6763, 0.0574, 0.8579], ["O", 0.8025, 0.0463, 0.7706], ["O", 0.6248, 0.1222, 0.4704], ["O", 0.731, 0.5563, 0.8627], ["Ta", 0.7406, 0.1655, 0.8143], ["Ta", 0.1363, 0.1549, 0.6236], ["Ta", 0.5139, 0.9058, 0.8516], ["O", 0.1814, 0.3027, 0.5018], ["O", 0.2805, 0.2448, 0.774], ["O", 0.4306, 0.9452, 0.5715], ["O", 0.2267, 0.5213, 0.6783], ["O", 0.5195, 0.5954, 0.8359], ["O", 0.3867, 0.8078, 0.8439], ["O", 0.0962, 0.7364, 0.8757], ["Ta", 0.8542, 0.6449, 0.6068], ["O", 0.988, 0.099, 0.6339], ["O", 0.3802, 0.3823, 0.4792], ["O", 0.1018, 0.3101, 0.6613], ["O", 0.7561, 0.9671, 0.6785], ["Y", 0.1991, 0.8321, 0.8236], ["O", 0.2833, 0.8095, 0.5131], ["Y", 0.2995, 0.6241, 0.6219], ["Y", 0.6728, 0.699, 0.7997], ["O", 0.4589, 0.9502, 0.4907], ["O", 0.4198, 0.3541, 0.9706], ["O", 0.4681, 0.0574, 0.6465]]}, "definitions": "The barrier for holes is the channel's valence edge less the insulator's, and that for electrons is the insulator's conduction edge less the channel's. By our own rule, the glass's valence edge passes over one filled level for every 20 anions, which in oxides usually puts it 0.2 to 0.7 eV under the highest, and with nitrogen can put it further. Its conduction edge passes over up to as many empty levels that are spread over fewer than ten atoms.", "run_times": ["r²SCAN and HSE06 on the channel's crystal in our DFT code (8 atoms): 40 s on 16 vCPUs (AMD EPYC).", "melt, quench and vibrations of the glass with PET-MAD, 6 runs (96 atoms): 1,650 to 1,811 s each on 4 vCPUs (AMD EPYC).", "r²SCAN relaxation of the glass in our DFT code, 6 runs (96 atoms): 253 to 549 s each on 16 vCPUs (AMD EPYC, Intel Xeon).", "levels of the glass in our DFT code, once with HSE06 and twice with dielectric-dependent PBE0, 6 runs (96 atoms): 205 to 773 s each on 16 vCPUs (AMD EPYC, Intel Xeon).", "melt and quench of the insulator on the channel with PET-MAD, 10 runs (219 atoms): 651 to 1,032 s each on 16 vCPUs (AMD EPYC, Intel Xeon).", "r²SCAN relaxation of the stack in our DFT code, 10 runs (219 atoms): 188 to 1,100 s each on 16 vCPUs (AMD EPYC, Intel Xeon)."]}